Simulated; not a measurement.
{"formula": "NaBa4Al2B8O18Cl3", "space_group": "P4_2nm", "property": "spin–orbit splittings at the band edges", "method": {"name": "r²SCAN with spin–orbit coupling", "program": "dft", "known_error": "In our tests on 11 semiconductors with no atom heavier than tellurium, r²SCAN's split-off energies were typically 5% under the measured ones (in Carrier and Wei, arXiv:cond-mat/0403409), while its gaps are usually too narrow, and its spin splittings have had only one test against measurement (Sakano et al., arXiv:1205.3005)."}, "notes": ["The bands, and so the gap, were made self-consistent with spin–orbit coupling, with no atom moved.", "The remaining notes are on the crystal's structure and ground state.", "The gap in r²SCAN is typically 20 to 30% too narrow, by our tests."], "values": {"r²SCAN_gap_without_the_coupling_eV": 5.29, "r²SCAN_gap_with_the_coupling_eV": 5.28, "valence_top_at": "Γ", "conduction_bottom_at": "Γ", "valence_spin_splitting_meV": 0, "valence_spin_splitting_coefficient_α_eV_Å": "under 0.05", "conduction_spin_splitting_meV": 0, "conduction_spin_splitting_coefficient_α_eV_Å": "under 0.05"}, "structure": {"cell": {"a": 12.113, "c": 6.845}, "sites": [["Na", "2a", 0, 0, 0.0013], ["Ba", "8d", 0.0196, 0.2787, 0.3283], ["Al", "4c", 0.2053, 0.2053, 0.8214], ["B", "4c", 0.2701, 0.2701, 0.1941], ["B", "4c", 0.3189, 0.3189, 0.5262], ["B", "8d", 0.0312, 0.768, 0.7897], ["O", "4c", 0.2008, 0.2008, 0.0779], ["O", "4c", 0.2497, 0.2497, 0.4027], ["O", "4c", 0.3013, 0.3013, 0.7303], ["O", "8d", 0.0598, 0.801, 0.9764], ["O", "8d", 0.0749, 0.2406, 0.731], ["O", "8d", 0.1116, 0.7463, 0.6534], ["Cl", "2a", 0, 0, 0.3895], ["Cl", "4b", 0, 0.5, 0.06]], "relaxed_in": "r²SCAN", "starting_structure": "a measured one from the Crystallography Open Database"}, "ground_state": {"method": "r²SCAN", "program": "dft", "energy_above_hull_meV_per_atom": 0, "magnetic_order": "none"}, "notes_on_the_results": {"notes": ["Without the coupling, neither edge is a threefold level that lies clear of the other bands, so no split-off energy is given.", "Spins at the valence edge: the band's two branches lie within 1 meV of each other. Near Γ they have no splitting that is linear in k, or one with a coefficient under 0.05 eV Å.", "Spins at the conduction edge: the band's two branches lie within 1 meV of each other. Near Γ they have no splitting that is linear in k, or one with a coefficient under 0.05 eV Å. The fit gives about 0.010, which is too small to be resolved here."]}, "run_times": {"this_property": ["r²SCAN+SOC single point with band energies (72 atoms, 12 k-points, with a search for the band edges over many further k-points): 9.6 min on 16 vCPUs (AMD EPYC)."]}}